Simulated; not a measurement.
{"formula": "TiAuIn", "space_group": "P6_3/mmc", "property": "Bader charges", "method": {"name": "r²SCAN, with Bader's analysis of the density", "program": "our DFT code", "known_error": "In our tests on over 100 crystals, our DFT code's and VASP's mean charges of an element differed by 0.01 e in the median, and by about 0.3 e at most, in perchlorates, where our DFT code's match a calculation with all the electrons."}, "notes": ["A Bader charge is not an oxidation state: in a salt it's usually smaller, and in an alloy it also counts how the atoms share the space.", "Our own script averages the atoms' charges, and gives any maximum of the density on a bond between two like atoms of a non-metal or metalloid to those atoms.", "Electrons between the atoms, as in an electride, count as an atom's unless the density has a maximum there.", "The values leave out spin–orbit coupling."], "values": {"mean_charges_e": {"Ti": 1.4, "Au": -1.51, "In": 0.11}, "mean_basin_volumes_Å3": {"Ti": 11.1, "Au": 25.0, "In": 19.4}}, "structure": {"cell": {"a": 4.633, "c": 5.971}, "sites": [["Ti", "2c", "1/3", "2/3", 0.25], ["Au", "2d", "1/3", "2/3", 0.75], ["In", "2a", 0, 0, 0]], "relaxed_in": "r²SCAN", "starting_structure": "a calculated one from the Alexandria database"}, "ground_state": {"method": "r²SCAN", "program": "our DFT code", "energy_above_hull_meV_per_atom": 83, "magnetic_order": "none"}, "notes_on_the_results": {"notes": ["The remaining notes are on the crystal's structure and ground state.", "Another structure of this formula, one built by analogy with a form of ZrAuIn, in space group F-43m, lies 79 meV per atom below the crystal."]}, "run_times": {"this_property": ["Our DFT code, r²SCAN single point with Bader charges (6 atoms, 1,089 k-points): 24 s on 4 vCPUs (Intel Xeon)."]}}